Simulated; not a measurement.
{"formula": "CuAsO4", "space_group": "C2/m", "property": "point defect", "of": {"defect": "interstitial O"}, "method": {"name": "HSE06 supercell at one k-point, with the atoms held where r²SCAN+rVV10 left them after a search in PBEsol, and corrected for its size", "program": "VASP 6.6.1, with our DFT code for the band gap and the permittivities, and pydefect 0.10.1 for the correction"}, "notes": ["Charges from +2 to −2 were calculated, in a supercell of 72 atoms whose images lie 9.6 Å apart. There, at one mean-value k-point, away from Γ, VASP relaxed 17 defect structures with PBEsol, and then, with r²SCAN+rVV10, the best at each charge that the defect held. A relaxation stops, often at its first step in the second functional, once it is predicted to gain under 4 meV more in the first or 8 meV in the second, and that gain is counted. One that runs out of steps may have up to 50 meV left. The size correction (after Kumagai and Oba) uses a static permittivity of 4.5 to 18.0 by axis.", "Each charge's spin was chosen at a k-point that splits degenerate levels, and in PBEsol unless another came close there, so a higher one may be the true one. Only its likeliest places were calculated, so a lower one may have been missed. Only the nearest neighbours are listed, so longer bonds may be left out.", "The remaining notes are on the crystal's structure and ground state.", "In our tests on oxides and fluorides of Cu or Ag that is beyond divalent, the gap in r²SCAN+rVV10 was typically 45 to 65% narrower than HSE06's, which may itself be too wide."], "caution": "Some of these results are doubtful; see the notes after them.", "values": {"host_band_gap_eV": 2.15, "stable_charges": null, "transition_levels": [{"charges": "+1/-1", "above_valence_band_eV": null, "below_conduction_band_eV": null}]}, "structure": {"cell": {"a": 9.242, "b": 2.711, "c": 5.917, "beta": 122.2}, "sites": [["Cu", "2a", 0, 0, 0], ["As", "2d", 0, 0.5, 0.5], ["O", "4i", 0.1514, 0, 0.586], ["O", "4i", 0.4394, 0, 0.1384]], "relaxed_in": "r²SCAN+rVV10", "starting_structure": "a calculated one from the Alexandria database"}, "ground_state": {"method": "r²SCAN+rVV10", "program": "our DFT code", "energy_above_hull_meV_per_atom": 95, "magnetic_order": "none"}, "notes_on_the_results": {"notes": ["VASP then ran HSE06 on four of the defect's structures and on the perfect cell, with the atoms held. Those are the states that were stable in r²SCAN or might become so, and the hybrid hasn't tested any other charge. The valence-band top is the perfect cell's highest level, moved by r²SCAN's step from its k-point to the true top, and the gap of 2.1 eV is HSE06's by our DFT code.", "At a charge of 0 it was run only without spin, between two states that have spin. So a lower state there may have been missed, and the level that skips it isn't settled.", "As the Fermi level rises through the gap, the defect's charge seems to go from +1 to −1. (+1/−1) isn't settled, and came out 1.40 eV above the valence-band top and 0.75 eV below the conduction-band bottom. It takes more than one electron at once (negative U), and there the charge 0 lies 0.10 eV higher.", "Counting from the valence-band top, the study from r²SCAN+rVV10's energies, in the same gap, has (+1/0) at 1.35 eV.", "At a charge of −1, with one unpaired electron and 45% of the atoms' spin on two Cu, it has 1 O at 1.37 Å, and one O atom has moved 0.9 Å away from it. At a charge of +1, with one unpaired electron and 87% of the atoms' spin on two O, it has 1 O at 1.30 Å, and one O atom has moved 0.8 Å off its site.", "At a charge of −1, HSE06 leaves a force of 1.9 eV/Å, net of any in the perfect cell, on an atom, so that state might gain up to some tenths of an eV by relaxing.", "The remaining notes are on the crystal's structure and ground state.", "Another structure of this formula, one built by analogy with a form of AuAsO₄, in space group C2/c, lies 16 meV per atom below the crystal."], "on_the_method": {"known_error": "This sort of defect wasn't checked systematically, but donors' levels deeper than 0.1 eV were 0.3 eV from measured ones on average, and anion vacancies' 0.5 eV."}}, "run_times": {"this_property": ["Our DFT code, r²SCAN single point, 2 runs (6 atoms): 6 s (144 k-points) and 8 s (675 k-points) on 4 vCPUs (AMD EPYC).", "Our DFT code, r²SCAN single point with band energies, 3 runs (6 atoms, 400 k-points): from 7 s (bands at 33 k-points) to 16 s (bands at 498 k-points) on 4 vCPUs (AMD EPYC), summing to 31 s.", "Our DFT code, HSE06 single point with band energies (6 atoms, 240 k-points, bands at 5 k-points): 69 s on 16 vCPUs (AMD EPYC).", "Our DFT code, r²SCAN single point with band energies (6 atoms, 288 k-points, bands at 4 k-points): 8 s on 4 vCPUs (AMD EPYC).", "Our DFT code, r²SCAN DFPT Γ-point phonons, permittivity and Born charges with their ground state (6 atoms, 400 k-points, further k-points of its own for the field's response): 18 s on 16 vCPUs (AMD EPYC).", "pydefect, finite-size charge corrections, 17 runs: 2 to 3 s each on 4 vCPUs (AMD EPYC), summing to 50 s.", "Its runs, timed or not, include those on the perfect crystal, and the semilocal search for the defect's structures."]}}